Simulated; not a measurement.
{"property": "core-level binding energies and their shifts (XPS)", "surface": "aminated monoclinic HfO₂(001), with 3.8 bridging NH₂ and 3.8 bridging OH per nm²", "species": "SiMe3Cl (chlorotrimethylsilane), after a reaction on the surface. It is split into C3H9Si (bonded to the surface's N) and Cl (bonded to the surface's Hf). Within the adsorbate 1 Si–Cl bond opened. Within the slab 1 Hf–N bond opened.", "structure_from": "r²SCAN+rVV10 in our DFT code relaxed it, after a search with a learned potential. That search was for the whole adsorbate and met this product on the way, so other products may lie lower, and the barrier to it wasn't calculated. In that functional it lies at -1.07 eV from the clean slab and the free adsorbate.", "series": ["Core levels of the products of the adsorption of trimethylsilyl compounds, Me3SiX, on aminated monoclinic HfO₂(001), with 3.8 bridging NH₂ and 3.8 bridging OH per nm², changing the group X", "Core levels of the products of the adsorption of the methylchlorosilanes on aminated monoclinic HfO₂(001), with 3.8 bridging NH₂ and 3.8 bridging OH per nm², changing the number of Cl", "Core levels of the products of the adsorption of SiMe3Cl on monoclinic HfO₂(001), changing how the surface is ended"], "slab": "The slab was cut from the bulk crystal, with 4 trilayers, of which the lowest is held. NH₃ was split on it, at places that were sought with the learned potential PET-MAD and ranked in r²SCAN+rVV10. Its back has the same ending, which is held too. Here its cell has 33 H, 8 N, 64 O, 32 Hf, Si, 3 C and Cl in all, on 1.06 nm², which makes 0.95 of the added species per nm². The clean face is metastable, as a rearranged form of a slab of 128 atoms lies about 0.5 eV lower in r²SCAN+rVV10.", "definition": "A binding energy is the energy that takes one electron out of that atom's core shell, with the other electrons relaxed and the nuclei held, as in the main line of an X-ray photoelectron spectrum (XPS). It counts from the clean face's vacuum level, with the substrate's own lines held where they are on the clean face, as spectra are aligned in practice. A measured spectrum counts from the sample's Fermi level, and so lies several eV lower, so it's the distances between the lines here, the substrate's included, that compare with one. A shift is this line less the other, so that a positive one is a higher binding energy. Its initial-state part is the change in the depth of the shell's Kohn–Sham level without a hole, and its final-state part is the rest, which is negative where the hole is better screened. Satellites, multiplets and vibrations are left out.", "method": "Plane-wave PAW DFT in VASP 6.6.1, in r²SCAN, HSE06 and PBEsol, all on that one structure, with a cutoff of 450 eV, real-space projectors, Gaussian smearing of 0.05 eV, the Γ point, and the Coulomb kernel cut off across the vacuum. The PAW files are H, N_GW, O, Hf_sv_GW, Si_GW, C and Cl_GW. Each energy is the difference of two self-consistent total energies, with and without the hole (ΔSCF). The hole is spherical and has no spin, and the rest of the core is frozen. The runs have no spin. The electron leaves the slab. Our own classical correction turns the thin slab, with a hole in every cell, into a thick solid with one hole. It treats the hole as a charge in a layered dielectric (after Komsa and Pasquarello, Phys. Rev. Lett. 110, 095505, 2013), whose permittivity is the slab's own answer to a field in r²SCAN. With a hole the bands' fillings are held, with few or no empty bands, so VASP's warnings of too few bands and of their order are expected. The energy is minimised until a step gains under 3 meV, or for at most 16 steps (twice, if those still gain over 30), in PBEsol from the ground state's orbitals, and then in each other functional from the last one's. That aims at the state which grows out of the ground state, though where the hole pulls an empty level down, electrons can drift into it. Charges are Bader's, from critic2, and count the hole's own. They're only a rough guide to a shift, since a hole makes its atom's basin swell, and the border between two atoms of one element moves easily. So a species' gain of Bader electrons overstates what the hole draws from the slab, most of all where its atom is bonded to the surface. A bond here is a distance within about 0.4 Å of the sum of two covalent radii. For H that is 0.3 Å, so a line's fragment may be named without an H that bridges to the surface.", "scale": "The calculation gives only differences, so each functional is made to match one measured line of each element, which no shift depends on: Si 2p3/2 at 107.1 eV in SiH4 gas (our estimate from the 107.3 eV that Ozaki et al., 2016 give for Si 2p, which we take for the doublet's centre); Cl 2p3/2 at 207.39 eV in HCl gas (as given by Beach, 1985); C 1s at 290.84 eV in CH4 gas (as given by Wang and Chong, 2025); Hf 4f7/2 at 14.2 eV from the Fermi level in hafnium (as given by the X-Ray Data Booklet), with HSE06 made to match r²SCAN on HfCl4 gas instead; N 1s at 405.52 eV in NH3 gas (as given by Jana and Herbert, 2023); O 1s at 539.9 eV in H2O gas (as given by Ozaki et al., 2016). ", "known_errors": "Our lab check was on OH, water and small molecules on oxides, half of them on TiO₂. r²SCAN missed 14 measured shifts between two lines of one element in one sample by 0.30 eV on average, or 11% of their mean size (HSE06 by 0.31 eV and PBEsol by 0.29 eV), and by 1.1 at most, and had the right sign in 14 of the 14 of 0.2 eV or more. It missed 4 distances between lines of unlike elements by 0.34 eV on average, or 0.16% (HSE06 by 0.26 eV and PBEsol by 0.53 eV), and by 0.5 at most. That met our own marks. It had no case like this one, with such a species on this sort of substrate, so these values' errors may be larger. A transition metal's own line in a compound is less sure: r²SCAN missed 6 measured shifts of Ti, Cr, Fe and Co between gases by 0.45 eV on average, or 18% (HSE06 by 0.30 eV). The scale of Hf is set in a metallic crystal, and carries over to other materials less well. On such scales r²SCAN's binding energies of gases were off from measurements by -0.1 to +0.1 eV for Sn, -1.2 to -0.3 eV for Ti, -1.1 to -0.3 eV for Cr, +0.3 to +0.4 eV for Fe and +0.2 to +0.9 eV for Co (at most 0.3%), and no other element was tested. A distance between such a line and another element's has that error too, and shifts between like compounds should be surer. On the molecules by which we chose the PAW files, r²SCAN's shifts differed on average from those of all-electron PySCF, whose whole core relaxes, by 0.18 eV for Si (7%; 6 molecules; 0.11 eV in the final-state part alone), 0.09 eV for Cl (3%; 7 molecules; 0.03 eV in the final-state part alone), 0.05 eV for C (1%; 10 molecules; 0.03 eV in the final-state part alone), 0.04 eV for Hf (2%; 3 molecules; 0.25 eV in the final-state part alone), 0.04 eV for N (1%; 8 molecules; 0.02 eV in the final-state part alone) and 0.03 eV for O (2%; 8 molecules; 0.05 eV in the final-state part alone). In tests on a few insulators and semiconductors, a line moved by 0.03 eV on average and 0.16 at most with the holes twice as far apart, at the same coverage (21 holes, in PBEsol); by 0.03 eV on average and 0.10 at most with a thicker slab (9 holes, in PBEsol); by 0.01 eV on average and 0.08 at most with a finer k-mesh (15 holes, in PBEsol); by 0.03 eV on average and 0.13 at most with a cutoff of 600 eV and exact projectors (9 holes, in r²SCAN). Between our thin slabs of one compound, the distance of the substrate's own lines from each other varies by up to about 0.4 eV (0.7 in SrTiO₃). No shift of a surface species from a free molecule was checked against measurements, and such a one also has the error of the face's vacuum level. The lines are for this coverage, and include the field of the species in the other cells. In three PBEsol tests outside metals, a quarter of the coverage moved a line by 0.14 to 0.37 eV, or 14 to 27% of the species' change to the vacuum level. A line also depends on its structure: bonds 0.02 Å shorter moved one molecule's Hf 4f by 0.22 eV.", "substrate": {"about": "Its own lines are of a hole on one atom near the clean slab's middle, which is only 5 Å under its outermost atoms, moved by their initial-state shifts to the mean of that element's atoms there.", "binding_energy_eV": {"Hf 4f7/2": {"r²SCAN": 20.8, "HSE06": 20.77, "PBEsol": 20.41}, "O 1s": {"r²SCAN": 534.71, "HSE06": 534.7, "PBEsol": 534.81}}, "standard_deviation_of_those_atoms'_levels_in_r²SCAN_eV": {"Hf": 0.02, "O": 0.16}, "electronic_permittivity_in_the_slab's_middle_in_r²SCAN": 4.3, "change_of_the_vacuum_level_from_the_clean_face's_in_r²SCAN_eV": 0.14}, "lines": [{"line": "Si 2p3/2", "atom": "Si1", "which_is": "Si in C3H9Si, bonded to 3 C, and to N of the surface", "atoms_like_it_with_itself": 1, "bond_lengths_ang": {"C": [1.86, 1.86, 1.86], "surface N": [1.8]}, "height_over_the_clean_face's_outermost_heavy_atom_ang": 2.1, "binding_energy_eV": {"r²SCAN": 105.51, "HSE06": 105.55, "PBEsol": 105.45}, "shifts": [{"from": "free SiMe3Cl's Si bonded to 3 C and Cl", "eV": {"r²SCAN": -1.4, "HSE06": -1.4, "PBEsol": -1.45}, "initial-state_part_in_r²SCAN_eV": -0.42, "final-state_part_in_r²SCAN_eV": -0.98}], "in_r²SCAN": {"bader_charge_without_and_with_the_hole_e": [2.85, 2.07], "species'_gain_of_bader_electrons_with_the_hole": 0.3, "correction_for_the_hole's_images_already_included_eV": 3.64}}, {"line": "Cl 2p3/2", "atom": "Cl2", "which_is": "Cl, bonded to Hf of the surface", "atoms_like_it_with_itself": 1, "bond_lengths_ang": {"surface Hf": [2.61]}, "hydrogen_bonds": ["accepted from O, 2.20 Å from the H", "accepted from N, 2.39 Å from the H"], "height_over_the_clean_face's_outermost_heavy_atom_ang": 1.1, "binding_energy_eV": {"r²SCAN": 202.12, "HSE06": 202.1, "PBEsol": 202.2}, "shifts": [{"from": "free SiMe3Cl's Cl bonded to Si", "eV": {"r²SCAN": -3.2, "HSE06": -3.2, "PBEsol": -3.12}, "initial-state_part_in_r²SCAN_eV": -1.68, "final-state_part_in_r²SCAN_eV": -1.52}], "in_r²SCAN": {"bader_charge_without_and_with_the_hole_e": [-0.74, 0.03], "species'_gain_of_bader_electrons_with_the_hole": 0.2, "correction_for_the_hole's_images_already_included_eV": 3.34}}, {"line": "C 1s", "atom": "C3", "which_is": "C in C3H9Si, bonded to 3 H and Si", "atoms_like_it_with_itself": 3, "bond_lengths_ang": {"H": [1.09, 1.09, 1.09], "Si": [1.86]}, "height_over_the_clean_face's_outermost_heavy_atom_ang": 3.5, "binding_energy_eV": {"r²SCAN": 289.07, "HSE06": 289.11, "PBEsol": 289.09}, "shifts": [{"from": "free SiMe3Cl's C bonded to 3 H and Si", "eV": {"r²SCAN": -1.07, "HSE06": -1.05, "PBEsol": -1.11}, "initial-state_part_in_r²SCAN_eV": -0.24, "final-state_part_in_r²SCAN_eV": -0.83}], "in_r²SCAN": {"bader_charge_without_and_with_the_hole_e": [-0.77, -1.36], "species'_gain_of_bader_electrons_with_the_hole": 0.11, "range_of_the_like_atoms'_initial-state_shifts_from_this_one_eV": [-0.02, 0.05], "correction_for_the_hole's_images_already_included_eV": 3.86}}, {"line": "Hf 4f7/2", "atom": "Hf4", "which_is": "surface Hf bonded to 5 O and N, and to Cl of the species", "atoms_like_it_with_itself": 1, "bond_lengths_ang": {"O": [1.98, 2.09, 2.13, 2.18, 2.31], "N": [2.22], "species Cl": [2.61]}, "height_over_the_clean_face's_outermost_heavy_atom_ang": -1.2, "binding_energy_eV": {"r²SCAN": 20.57, "HSE06": 20.52, "PBEsol": 20.19}, "shifts": [{"from": "the substrate's own line", "eV": {"r²SCAN": -0.23, "HSE06": -0.25, "PBEsol": -0.22}, "initial-state_part_in_r²SCAN_eV": -0.34, "final-state_part_in_r²SCAN_eV": 0.11}], "in_r²SCAN": {"bader_charge_without_and_with_the_hole_e": [2.59, 2.71], "correction_for_the_hole's_images_already_included_eV": 3.14}}, {"line": "N 1s", "atom": "N5", "which_is": "surface N bonded to 2 H and Hf, and to Si of the species", "atoms_like_it_with_itself": 1, "bond_lengths_ang": {"H": [1.02, 1.03], "Hf": [2.36], "species Si": [1.8]}, "hydrogen_bonds": ["donated to O, 1.90 Å from the H"], "height_over_the_clean_face's_outermost_heavy_atom_ang": 0.6, "binding_energy_eV": {"r²SCAN": 403.37, "HSE06": 403.43, "PBEsol": 403.33}, "in_r²SCAN": {"bader_charge_without_and_with_the_hole_e": [-1.66, -1.48], "correction_for_the_hole's_images_already_included_eV": 3.4}}, {"line": "Hf 4f7/2", "atom": "Hf6", "which_is": "surface Hf bonded to 6 O", "atoms_like_it_with_itself": 1, "bond_lengths_ang": {"O": [1.96, 1.98, 2.12, 2.17, 2.18, 2.2]}, "height_over_the_clean_face's_outermost_heavy_atom_ang": -1.7, "binding_energy_eV": {"r²SCAN": 20.85, "HSE06": 20.84, "PBEsol": 20.47}, "shifts": [{"from": "the substrate's own line", "eV": {"r²SCAN": 0.05, "HSE06": 0.07, "PBEsol": 0.06}, "initial-state_part_in_r²SCAN_eV": -0.12, "final-state_part_in_r²SCAN_eV": 0.17}], "in_r²SCAN": {"bader_charge_without_and_with_the_hole_e": [2.62, 2.77], "correction_for_the_hole's_images_already_included_eV": 3.09}}], "agreement_of_the_functionals": {"shifts_whose_sign_they_agree_on": 4, "shifts_whose_sign_they_disagree_on": 0, "other_shifts_within_0.1_eV_of_zero_in_one_or_more": 1, "their_mean_span": "0.05 eV, or 4% of the shifts' mean size"}, "clean_face's_top_atoms'_binding_energies_in_r²SCAN_eV": ["N bonded to 2 H and 2 Hf, 0.0 Å deep: 402.16", "Hf bonded to 5 O and N, 1.3 Å deep: 20.60", "Hf bonded to 6 O and N, 1.6 Å deep: 20.81"], "structure": {"about": "In Å, with z along the outward normal. The atoms with lines are numbered, and the rest of the species and the slab's nearest atoms follow.", "cell_ang": [[10.179, 0.0, 0.0], [0.0, 10.368, 0.0], [0.0, 0.0, 27.0]], "atoms": ["Si1 0.00 0.00 0.00", "Cl2 5.61 -3.38 -1.06", "C3 -1.27 0.07 1.36", "Hf4 4.53 -4.21 -3.30", "N5 -0.92 -0.32 -1.52", "Hf6 7.47 -1.78 -3.83", "C 1.16 -1.43 0.26", "H 1.84 -1.25 1.08", "H 0.58 -2.33 0.51", "H 1.76 -1.67 -0.62", "H -0.80 0.23 2.33", "H -1.97 0.90 1.19", "H -1.85 -0.85 1.41", "C 0.84 1.66 -0.13", "H 1.24 1.94 0.85", "H 1.66 1.71 -0.84", "H 0.09 2.42 -0.38", "H -1.90 -0.16 -1.30", "H -0.87 -1.33 -1.73", "O 5.76 -2.72 -4.10", "O 2.94 -3.26 -2.60", "O 8.51 -2.85 -2.54", "O 6.56 -0.06 -2.98", "O 4.03 -5.70 -4.73", "O 6.78 -1.00 -5.74", "O 9.06 -0.54 -4.66", "O 6.40 -5.32 -3.08", "O 8.57 -3.21 -5.10", "H 6.71 -4.85 -2.29", "H 2.02 0.69 -2.76", "H 3.36 -0.37 -1.38", "N 3.68 -5.86 -2.09", "H -0.63 4.00 -1.79", "O 3.51 -3.17 -5.09", "O 3.18 1.90 -2.60", "Hf -0.47 0.96 -3.44", "H 4.50 -1.40 -1.85", "H 7.14 0.73 -2.77", "H 1.91 -4.47 -2.77", "O -1.92 1.96 -2.55", "H 3.17 -5.50 -1.29"]}, "run_times": ["the ground state of a slab in VASP, in PBEsol and then r²SCAN and then HSE06, with its answer to a field (142 atoms): 2,643 s on 16 vCPUs (AMD EPYC).", "a core hole of a slab in VASP, in PBEsol and then r²SCAN and then HSE06, 6 runs (142 atoms): 1,544 to 2,233 s each on 16 vCPUs (AMD EPYC, Intel Xeon)."]}